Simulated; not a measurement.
{"material": "amorphous Hf₆₆Sr₃₄ oxynitride with 14% N", "family": "amorphous high-κ oxides", "design": {"base": "Hf", "second": "Sr", "second_percent": 34, "third": null, "third_percent": 0, "fourth": null, "fourth_percent": 0, "nitrogen": 14}, "nominal_atomic_percent": {"Hf": 25.87, "N": 8.51, "O": 52.29, "Sr": 13.33}, "method": "The learned potential PET-MAD-S 1.6 cooled 6 melts of about 99 atoms (starting temperature 4400 to 4500 K) at 97 to 99 K/ps, with its pressure corrected to DFT's, to 45% of their starting temperature, and then to 300 K in a few ps. r²SCAN+rVV10 then relaxed each glass's atoms and volume at 0 K. Springs kept the hot anions from pairing. So fast a quench leaves more disorder than a real glass has, and the composition may really crystallise or unmix. VASP then calculated the cells in r²SCAN+rVV10 at one k-point, without spin. A cell counts as relaxed if no force is over 0.15 eV/Å. A learned potential proposes how the ions follow a strain or a field, and directions in which it slides are pinned. That can leave one cell's modulus a fifth too high. The moduli are Voigt's averages, an upper bound. Neighbours are counted within 1.32 times the cation's usual distance to its three nearest anions, and their means are over the cations. The mean bond length averages each kind of bond's median. The formation energy is from the elements' crystals and molecules, whose runs had their own cutoff and k-meshes, with no correction. The electrons' responses are plain r²SCAN's. The spectrum is of independent electrons on a finer mesh, with the empty bands raised by HSE06's shift. Tauc's line is fitted where α is 30,000 to 200,000 per cm, and no gap is given where it ends well below the cells' lowest transitions. The index is at 633 nm, from ε∞ in a finite field, with that spectrum's dispersion.", "check_against_measurements": {"summary": "Against measurements on dense films and bulk glasses of oxides and oxynitrides, this method's mean error, and its root-mean-square error in a change, were: density 1% low and 5% (45 cases); Young's modulus 18% low and 21% (29 cases); index 1% high and 3% (34 cases); dielectric constant κ 3% low and 37% (76 cases); Tauc gap 13% low and 23% (31 cases, and 1 with no value). Over amorphous materials of all sorts, they were 1% high and 2% for 50 bond lengths, and 1% high and 13% for 53 coordination numbers. No formation energy or thermal conductivity was compared.", "properties": {"density": {"bar": "met", "least_change_taken_as_resolved": "12%"}, "Young's modulus": {"bar": "missed, with an error in a change of 21% (23% among films), against a bar of 11% and 64% for predicting no change", "least_change_taken_as_resolved": "26%"}, "refractive index": {"bar": "missed, with an error in a change of 4.1% among films, against a bar of 3.5% and 19% for predicting no change", "least_change_taken_as_resolved": "7%"}, "dielectric constant κ": {"bar": "missed, with an error in a change of 37% (45% among films), against a bar of 15% and 90% for predicting no change", "least_change_taken_as_resolved": "57%"}, "Tauc gap": {"bar": "missed, with an error in a change of 23%, against a bar of 9% and 39% for predicting no change", "least_change_taken_as_resolved": "26%"}, "mean bond length": {"bar": "missed, with an error in a change of 2.7% among films, against a bar of 2% and 22% for predicting no change", "least_change_taken_as_resolved": "4%"}, "mean coordination number": {"bar": "missed, with an error in a change of 13% (15% among films), against a bar of 10% and 69% for predicting no change", "least_change_taken_as_resolved": "17%"}}}, "density_g_per_cm3": {"mean": 7.678, "standard_error": 0.063, "cells": 6}, "youngs_modulus_gpa": {"mean": 97.083, "standard_error": 4.903, "cells": 6}, "refractive_index": {"mean": 2.045, "standard_error": 0.011, "cells": 4}, "static_dielectric_constant": {"mean": 17.492, "standard_error": 0.634, "cells": 4}, "tauc_gap_ev": {"mean": 4.222, "standard_error": 0.082, "cells": 4}, "mean_coordination": {"mean": 6.099, "standard_error": 0.111, "cells": 6}, "mean_bond_length_angstrom": {"mean": 2.28, "standard_error": 0.011, "cells": 6}, "formation_energy_ev_per_atom": {"mean": -3.29, "standard_error": 0.008, "cells": 6}, "reuss_lower_bound_on_youngs_modulus_gpa": 82.155, "neighbours": {"Hf": {"N": {"number": 1.02, "median_distance_angstrom": 2.1}, "O": {"number": 4.752, "median_distance_angstrom": 2.093}}, "N": {"Hf": {"number": 3.12, "median_distance_angstrom": 2.1}, "Sr": {"number": 1.06, "median_distance_angstrom": 2.801}}, "O": {"Hf": {"number": 2.345, "median_distance_angstrom": 2.093}, "Sr": {"number": 1.545, "median_distance_angstrom": 2.565}}, "Sr": {"N": {"number": 0.671, "median_distance_angstrom": 2.801}, "O": {"number": 6.063, "median_distance_angstrom": 2.565}}}, "spectrum": {"note": "Near and below the gap it includes the defect states that so fast a quench leaves.", "photon_energy_ev": [3.2, 3.7, 4.2, 4.7, 5.2, 5.7, 6.2, 6.7, 7.2], "epsilon_2": [0.0, 0.0, 0.018, 0.28, 0.93, 1.785, 2.726, 3.553, 4.155]}, "notes_on_the_results": {"remarks": ["HSE06's highest filled and lowest empty levels at Γ, which may be a defect's, lie 4.08, 3.98, 4.06, 3.97 eV apart in the cells. It puts the six levels on each side of the gap 0.88 eV further apart, on average, than r²SCAN does.", "Tauc's line is fitted to the cells' mean r²SCAN spectrum of independent electrons, raised by that much, where α is 30,000 to 200,000 cm⁻¹. α first reaches 10,000 cm⁻¹ at 4.50 eV and 100,000 cm⁻¹ at 5.25 eV.", "The cells' own indices are 2.034, 2.020, 2.060, 2.065, and those cells' mean density is 7.636 g/cm³."]}, "run_times": ["melt and quench on the learned potential PET-MAD-S 1.6 (with VASP's single points, to correct its pressure), 6 runs (97 to 104 atoms): 5,399 to 8,267 s each on 4 vCPUs (AMD EPYC, Intel Xeon).", "r²SCAN+rVV10 relaxation in VASP, 6 runs (97 to 104 atoms): 332 to 894 s each on 16 vCPUs (AMD EPYC, Intel Xeon).", "r²SCAN response to a field in VASP, 4 runs (97 to 104 atoms): 1,707 to 2,622 s each on 16 vCPUs (AMD EPYC).", "r²SCAN+rVV10 force constants in VASP, 4 runs (97 to 104 atoms): 696 to 1,270 s each on 16 vCPUs (AMD EPYC, Intel Xeon).", "r²SCAN+rVV10 elastic constants in VASP, 6 runs (97 to 104 atoms): 1,125 to 2,381 s each on 16 vCPUs (AMD EPYC, Intel Xeon).", "HSE06 levels in VASP, 4 runs (97 to 104 atoms): 284 to 403 s each on 16 vCPUs (AMD EPYC, Intel Xeon).", "r²SCAN optical spectrum in VASP, 4 runs (97 to 104 atoms): 907 to 1,575 s each on 16 vCPUs (AMD EPYC)."]}